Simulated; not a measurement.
{"formula": "Ba2TiO4", "space_group": "P2_1/c", "property": "relaxed structure and ground state", "method": {"name": "r²SCAN+D3", "program": "dft", "in_general": "The crystal is relaxed with density functional theory in a plane-wave PAW code, using r²SCAN+D3, with spin. That is r²SCAN, a meta-GGA functional, with the D3(BJ) correction for dispersion forces. DFT starts from a learned potential's guess (PET-MAD or PET-OMat) where that lies near the starting structure, and from the starting structure too where the guess goes far. A few collinear magnetic orders are tried wherever a moment survives, and the relaxation keeps the starting symmetry unless such an order lowers it. All this is at 0 K, for perfectly ordered crystals, without zero-point energy, spin–orbit coupling or a Hubbard U. D3 adds an attraction between pairs of atoms, whose strength goes by their elements and their numbers of neighbours. It is used with Becke–Johnson damping and without its three-body term. D4 has one, but its pair terms differ too, since they depend on charges and have other fitted numbers. In the binding between layers, chains or molecules, that difference outweighed the triples in about half of 38 crystals that we compared. For some elements the pairs' strength can change abruptly with the number of neighbours, which put steps of up to 75 meV per atom in the energies of their measured crystals as we scaled the cells. Such steps turned up with Cr, Mn, Fe, Co, Ni, Ge, Mo, Tc, Ru, Pd, In, Sn, W, Re, Tl and Pb, though seldom with some of them."}, "structure": {"cell": {"a": 6.114, "b": 7.654, "c": 11.822, "beta": 117.47}, "sites": [["Ba", "4e", 0.0259, -0.0002, 0.301], ["Ba", "4e", 0.3079, 0.1581, 0.0752], ["Ti", "4e", 0.343, 0.7201, 0.0826], ["O", "4e", 0.1417, 0.675, 0.6376], ["O", "4e", 0.2566, 0.6814, 0.427], ["O", "4e", 0.2811, 0.01, 0.5667], ["O", "4e", 0.3332, 0.2376, 0.8122]], "relaxed_in": "r²SCAN+D3", "starting_structure": "a measured one from the Crystallography Open Database", "before_relaxation": {"space_group": "P2_1/c", "cell": {"a": 6.096, "b": 7.681, "c": 11.902, "beta": 117.77}, "sites": [["Ba", "4e", 0.0285, 0.0002, 0.3006], ["Ba", "4e", 0.31, 0.1588, 0.0754], ["Ti", "4e", 0.3413, 0.7202, 0.0824], ["O", "4e", 0.1445, 0.6757, 0.6396], ["O", "4e", 0.2505, 0.6801, 0.4267], ["O", "4e", 0.2872, 0.0066, 0.569], ["O", "4e", 0.3333, 0.2366, 0.8143]]}}, "values": {"volume_Å3_per_atom": 17.53, "density_g_per_cm3": 5.23, "formation_energy_eV_per_atom": -3.319, "band_gap_eV": 4.82, "least_direct_gap_eV": 4.95, "magnetic_order": "none"}, "measured": ["Measured at an unlisted temperature: a = 6.096 Å, b = 7.681 Å, c = 11.902 Å and β = 117.77° (Wu and Brown, Acta Crystallographica B 29, 2009, 1973; COD 2107242). The relaxed volume is 0.5% smaller. In the measured cell, the relaxed fractional coordinates put every atom within 0.05 Å of its measured place."], "notes_on_the_results": {"notes": ["Relaxed Ba₂TiO₄: space group P2_1/c, 28 atoms in the primitive cell, 17.53 Å³ per atom, 5.23 g/cm³", "Neighbours: Ba1 has 8 O at 2.68 to 2.95 Å. Ba2 has 8 O at 2.54 to 3.44 Å and 1 Ti at 3.36 Å [1 more O at 3.61 Å]. Ti has 4 O (1 at 1.79, 2 at 1.82 and 1 at 1.83 Å) [TiO₄ tetrahedron, angles 104 to 112°]. O1 has 1 Ti at 1.82 Å and 4 Ba at 2.70 to 2.96 Å. O2 has 1 Ti at 1.83 Å and 5 Ba (4 at 2.68 to 3.07 and 1 at 3.44 Å). O3 has 1 Ti at 1.79 Å and 3 Ba (1 at 2.54, 1 at 2.79 and 1 at 2.95 Å). O4 has 1 Ti at 1.82 Å and 4 Ba (3 at 2.68 to 2.85 and 1 at 3.24 Å). The shortest Ba–Ba distance is 3.90 Å.", "Formation energy: −3.319 eV per atom, from bcc Ba (space group Im-3m), ω-Ti (space group P6/mmm; r²SCAN+D3 puts this form 22 meV per atom lower than hcp Ti) and O₂ molecules.", "Magnetism: no moments survive from a start with parallel spins.", "Band gap (r²SCAN+D3): 4.82 eV, indirect, from the zone-boundary point k = (0.5, 0, 0) to Γ. The least direct gap is 4.95 eV, at Γ. Here k is in the reciprocal axes of the conventional cell."]}, "run_times": {"this_calculation": ["r²SCAN+D3 single point, 2 runs (28 atoms): 9 s (24 k-points, spin-polarised) and 13 s (90 k-points) on 16 vCPUs (AMD EPYC).", "r²SCAN+D3 relaxation (28 atoms, 24 k-points, 5 steps): 15 s on 16 vCPUs (AMD EPYC).", "r²SCAN+D3 single point with band energies, 3 runs (28 atoms, 24 k-points): from 6 s (bands at 10 k-points) to 15 s (bands at 74 k-points) on 16 vCPUs (AMD EPYC), summing to 28 s.", "s-dftd3, D3 dispersion energies at several volumes (28 atoms): 1 s on 4 vCPUs (AMD EPYC).", "Together these used 17 vCPU-minutes."]}}